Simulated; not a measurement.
{"formula": "KNaLaTaO5", "space_group": "P4/nmm", "property": "relaxed structure and formation energy", "method": {"name": "r²SCAN", "program": "dft", "known_error": "On oxides and halides in our tests, it missed measured formation enthalpies by 0.07 eV per atom and volumes by 1% on average. Its competing phases and elements may have used one too. Put on one zero, their energies agreed within 0.13 meV per atom in nine of ten, but about one magnetic run in fifty ended in another state."}, "notes": ["A learned potential took the relaxation's first steps, and DFT finished it. No distortion of lower symmetry was looked for, except any that an order of spins or orbitals brings, so the crystal may be unstable against one.", "The values with spin–orbit coupling rest on a further run, with no atom moved. All the others leave it out.", "The hull is built from a list of measured and predicted phases of these elements, in the same method. Most of those were relaxed by a learned potential and then loosely by DFT, which in a few left the potential's cell as it was.", "In our tests the cohesive energies of 22 transition metals missed by 0.4 eV per atom on average, and a compound carries its elements' errors in proportion.", "A label such as O1 counts that element's sites, in the structure's order.", "Our list of phases has no other structure of this formula, so none was compared.", "In a wide-gap oxide of Ti, V, Nb, Ta, Mo or W, the gap in r²SCAN is typically 0 to 15% below the measured edge of absorption, by our tests."], "structure": {"origin_choice": 2, "cell": {"a": 5.801, "c": 8.272}, "sites": [["K", "2a", 0.75, 0.25, 0], ["Na", "2c", 0.25, 0.25, 0.2408], ["La", "2b", 0.75, 0.25, 0.5], ["Ta", "2c", 0.25, 0.25, 0.7463], ["O", "2c", 0.25, 0.25, 0.9684], ["O", "8j", 0.0218, 0.0218, 0.6763]], "relaxed_in": "r²SCAN", "before_relaxation": {"source": "a calculated one from the Materials Project", "space_group": "P4/nmm", "origin_choice": 2, "cell": {"a": 5.849, "c": 8.36}, "sites": [["K", "2a", 0.75, 0.25, 0], ["Na", "2c", 0.25, 0.25, 0.2411], ["La", "2b", 0.75, 0.25, 0.5], ["Ta", "2c", 0.25, 0.25, 0.746], ["O", "2c", 0.25, 0.25, 0.9681], ["O", "8j", 0.0216, 0.0216, 0.6753]]}}, "values": {"formation_energy_eV_per_atom": -2.995, "energy_above_hull_meV_per_atom": 0, "cohesive_energy_eV_per_atom": 6.11, "band_gap_eV": 4.13, "gap_is_direct": false, "least_direct_gap_eV": 4.19, "density_g_per_cm3": 5.51, "volume_Å3_per_atom": 15.47, "magnetic_order": "none", "formation_energy_with_spin_orbit_eV_per_atom": -2.995, "band_gap_with_spin_orbit_eV": 4.12, "least_direct_gap_with_spin_orbit_eV": 4.2, "dimensions_of_bonding": 3, "is_polar": false, "nearest_neighbours_Å": {"Ta–O": 1.84, "Na–O": 2.25, "La–O": 2.52, "K–O": 2.91}, "neighbours": {"K": "12 O (4 at 2.91 and 8 at 3.38 Å) [distorted KO₁₂ cuboctahedron]", "Na": "5 O (1 at 2.25 and 4 at 2.33 Å) [NaO₅ square pyramid]", "La": "8 O at 2.52 Å [LaO₈ cube]", "Ta": "5 O (1 at 1.84 and 4 at 1.96 Å) [TaO₅ square pyramid]", "O1": "1 Ta at 1.84 Å, 1 Na at 2.25 Å and 4 K at 2.91 Å", "O2": "1 Ta at 1.96 Å, 1 Na at 2.33 Å, 2 La at 2.52 Å and 2 K at 3.38 Å"}, "shortest_distances_of_other_pairs_Å": {"K–Na": 3.52, "La–Ta": 3.54, "K–Ta": 3.58, "Na–La": 3.61}, "lowest_mixture_of_other_formulas": [{"formula": "KLa2TaO6", "space_group": "C2/m", "share_of_atoms": 0.556, "formation_energy_eV_per_atom": -3.352, "structure_is_by_analogy": true}, {"formula": "Na3TaO4", "space_group": "C2/m", "share_of_atoms": 0.296, "formation_energy_eV_per_atom": -2.521, "structure_is_by_analogy": true}, {"formula": "K3TaO4", "space_group": "P-1", "share_of_atoms": 0.148, "formation_energy_eV_per_atom": -2.459, "structure_is_by_analogy": true}], "energy_above_that_mixture_meV_per_atom": -22}, "notes_on_the_results": {"notes": ["Through its 5 O, Na shares edges with 4 La, and corners with 5 Ta. Through its 8 O, La shares edges with 4 Na, 4 La and 4 Ta. Through its 5 O, Ta shares edges with 4 La, and corners with 5 Na. That count leaves out K.", "The formation energy is relative to bcc K, bcc Na, double hcp La, bcc Ta and O₂ molecules.", "The relaxed crystal is itself among the listed phases, one from the Materials Project, and the Materials Project or the COD lists a sample in its space group.", "No moments survive from a start with parallel spins.", "The band gap is indirect, from R to Z. The least direct gap lies at Z."]}, "run_times": {"relaxation_and_ground_state": ["r²SCAN single point, 3 runs (18 atoms): from 5 s (36 k-points) to 11 s (36 k-points, spin-polarised) on 4 vCPUs, summing to 26 s.", "r²SCAN relaxation (18 atoms, 36 k-points, 5 steps): 8 s on 4 vCPUs (AMD EPYC 9R45).", "r²SCAN single point with band energies, 2 runs (18 atoms, 36 k-points): 10 s (bands at 40 k-points) and 21 s (bands at 66 k-points) on 4 vCPUs.", "r²SCAN+SOC single point with band energies (18 atoms, 36 k-points, bands at 13 k-points): 33 s on 4 vCPUs (Intel Xeon 6975P-C).", "Together these used 6.5 vCPU-minutes."]}}